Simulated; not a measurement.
{"material": "amorphous Ti₀.₉Ga₀.₁O₁.₉₅ on GaN", "family": "amorphous insulators on GaN and silicon carbide", "design": {"channel": "GaN", "host": "Ti", "guest": "Ga", "share": 0.1, "nitrogen": 0}, "what": "one cell of amorphous Ti₀.₉Ga₀.₁O₁.₉₅", "formula": "Ga4Ti32O70", "method": "Quenched from the melt with the learned potential PET-MAD, which also gave the vibrations, and relaxed with its cell in r²SCAN (our DFT code). The gap with vibrations is from one snapshot, so its difference from the gap at rest is noisy. A gap is at Γ. It passes over one filled level for every 20 anions, and up to as many empty ones that are spread over fewer than ten atoms. Our DFT code is version 0.2.0, and VASP is version 6.6.1, in our patched build r10. PET-MAD gives forces in two ways, as the gradient of its energy and by a quicker direct prediction, which needn't agree with it. This cell was quenched with the gradient, and the glasses in the method's own check against measurements with the direct forces. The optical permittivity is from r²SCAN in VASP.", "check_against_measurements": {"summary": "Barriers for holes were compared with 18 photoemission values from three groups, mostly of simple oxides on GaN. A change of insulator within one group's values was 0.63 eV off, against 1.03 eV for predicting no change, but among the metal oxides alone it was hardly better than predicting no change. Barriers for electrons failed the same check (1.6 eV off, no better than no change), and oxynitrides, the interface's own dipole and the other properties are unchecked.", "properties": {"barrier for holes": {"bar": "missed, with an error in a change of 0.63 eV, where 0.5 was allowed and predicting no change gives 1.03", "least_change_taken_as_resolved": "0.65 eV"}}, "failed": {"barrier for electrons": "an error in a change of 1.63 eV, against a bar of 0.50 and 1.60 for predicting no change"}}, "known_limit": "Against 12 measured cases on GaN and SiC, ten of this method's conduction edges were within about 0.8 eV, as often high as low. MgO's was about 3 eV too low, and that of an oxide of Al and Ti 1.5 eV too high. So a change in the barrier for electrons between insulators was no better than predicting none.", "caveats": ["By our own rule, a cell is partly crystallised if its cations' strongest Bragg peak is over half a perfect crystal's. Glassy ones have 0.15 to 0.4 of it, and some lie between.", "The hybrid's gaps of these glasses can miss those of real films by about 2 eV either way. Silica's is 9.9 eV against a measured 8.9 (Afanas'ev and Stesmans, 2000), and MgO's barriers on GaN are 2.3 eV for holes and 0.1 for electrons, against a measured 1.2 and 2.8 (Supardan and colleagues, 2019)."], "quench_ps": 13.8, "partly_crystallised": false, "density_g_cm3": 3.169, "optical_permittivity_zz": 4.252, "gap_ev": {"r2scan": 3.395, "hse06": 4.596, "dielectric_dependent_pbe0": 5.222, "dielectric_dependent_pbe0_with_vibrations": 4.76}, "cations": {"Ga": {"anions_around": 4.25, "median_bond_angstrom": 1.838}, "Ti": {"anions_around": 4.969, "median_bond_angstrom": 1.879}}, "largest_force_left_ev_angstrom": 0.042, "structure_from_learned_potential": {"lattice_angstrom": [[11.546, 0.0, 0.0], [0.0, 11.546, 0.0], [0.0, 0.0, 11.546]], "sites_fractional": [["O", 0.207, 0.3942, 0.1062], ["Ti", 0.6002, 0.5371, 0.4205], ["O", 0.56, 0.0461, 0.9207], ["O", 0.5804, 0.7459, 0.9845], ["Ti", 0.5252, 0.1438, 0.8052], ["Ti", 0.2585, 0.7334, 0.7476], ["Ti", 0.6426, 0.796, 0.1206], ["Ti", 0.7157, 0.0311, 0.9624], ["Ti", 0.0175, 0.8597, 0.4103], ["Ti", 0.645, 0.7793, 0.5779], ["O", 0.1921, 0.8521, 0.1424], ["O", 0.3635, 0.3525, 0.6771], ["O", 0.736, 0.4102, 0.0972], ["O", 0.4892, 0.2833, 0.1951], ["O", 0.3581, 0.9468, 0.4744], ["O", 0.5567, 0.8443, 0.2402], ["O", 0.1244, 0.0059, 0.9039], ["Ti", 0.06, 0.0414, 0.5879], ["O", 0.8351, 0.1255, 0.2668], ["O", 0.0716, 0.9815, 0.3], ["O", 0.3319, 0.6509, 0.1079], ["O", 0.3576, 0.791, 0.3304], ["O", 0.8359, 0.9767, 0.8741], ["Ti", 0.0222, 0.6966, 0.9188], ["O", 0.6781, 0.1193, 0.7417], ["O", 0.9133, 0.7213, 0.8017], ["O", 0.5654, 0.7701, 0.7106], ["O", 0.3815, 0.2898, 0.4302], ["O", 0.5885, 0.9163, 0.4923], ["O", 0.039, 0.1775, 0.2178], ["O", 0.0939, 0.3925, 0.3376], ["O", 0.4714, 0.0599, 0.312], ["Ti", 0.526, 0.6964, 0.8456], ["Ti", 0.264, 0.8125, 0.4665], ["Ti", 0.9138, 0.1675, 0.0951], ["O", 0.9562, 0.1833, 0.9186], ["O", 0.7527, 0.9046, 0.6386], ["O", 0.5905, 0.6881, 0.4601], ["O", 0.1396, 0.9137, 0.5182], ["Ti", 0.9809, 0.0367, 0.846], ["O", 0.67, 0.3334, 0.3197], ["Ti", 0.8797, 0.6017, 0.4812], ["O", 0.0726, 0.1654, 0.4791], ["O", 0.99, 0.9305, 0.699], ["O", 0.948, 0.8208, 0.2617], ["O", 0.9728, 0.0208, 0.0733], ["O", 0.9338, 0.6089, 0.3263], ["Ti", 0.0434, 0.9057, 0.1529], ["Ga", 0.1958, 0.4865, 0.822], ["O", 0.7564, 0.699, 0.177], ["Ti", 0.1381, 0.3078, 0.2087], ["Ti", 0.4864, 0.9149, 0.3627], ["Ti", 0.0269, 0.3395, 0.5097], ["O", 0.2234, 0.0964, 0.6433], ["O", 0.955, 0.76, 0.5248], ["Ti", 0.2551, 0.7291, 0.2158], ["Ti", 0.2476, 0.2579, 0.6994], ["O", 0.9659, 0.3269, 0.0988], ["Ti", 0.9828, 0.1141, 0.352], ["O", 0.1204, 0.5633, 0.9434], ["O", 0.3088, 0.742, 0.5905], ["Ti", 0.4039, 0.2064, 0.2956], ["Ti", 0.9787, 0.2944, 0.7957], ["O", 0.7141, 0.9254, 0.076], ["O", 0.2577, 0.2104, 0.2439], ["O", 0.9193, 0.5771, 0.0531], ["Ti", 0.4832, 0.4291, 0.9005], ["Ti", 0.3441, 0.4124, 0.5163], ["O", 0.3251, 0.4648, 0.9131], ["O", 0.3159, 0.9093, 0.7435], ["Ga", 0.2479, 0.5324, 0.0485], ["O", 0.7656, 0.1577, 0.041], ["O", 0.7559, 0.5128, 0.4599], ["Ti", 0.657, 0.0433, 0.6063], ["Ti", 0.8708, 0.4303, 0.0269], ["O", 0.145, 0.6017, 0.2162], ["Ga", 0.3578, 0.0031, 0.6185], ["Ti", 0.9068, 0.6786, 0.1805], ["Ti", 0.116, 0.553, 0.3658], ["O", 0.206, 0.5886, 0.7082], ["O", 0.1807, 0.3328, 0.5691], ["O", 0.9036, 0.2719, 0.4172], ["O", 0.5404, 0.2896, 0.8537], ["Ti", 0.5962, 0.4035, 0.1789], ["O", 0.486, 0.4789, 0.5114], ["O", 0.5576, 0.5463, 0.8249], ["Ti", 0.8835, 0.8086, 0.6718], ["O", 0.3699, 0.7006, 0.8492], ["O", 0.0137, 0.1389, 0.7185], ["O", 0.7006, 0.1401, 0.495], ["O", 0.0085, 0.5109, 0.5072], ["Ga", 0.2531, 0.0269, 0.8261], ["O", 0.1343, 0.7726, 0.8463], ["O", 0.9405, 0.9936, 0.4734], ["O", 0.1396, 0.3359, 0.8019], ["O", 0.5642, 0.5296, 0.2681], ["O", 0.1423, 0.7407, 0.3798], ["O", 0.988, 0.7787, 0.0545], ["O", 0.5181, 0.4519, 0.0448], ["Ti", 0.7599, 0.2236, 0.3723], ["O", 0.8937, 0.4011, 0.8701], ["O", 0.3442, 0.1559, 0.8173], ["O", 0.2536, 0.5248, 0.4346], ["O", 0.4952, 0.0732, 0.6493], ["O", 0.7787, 0.6887, 0.6003], ["O", 0.9499, 0.3351, 0.6435]]}, "structure_after_r2scan": {"lattice_angstrom": [[11.622, 0.424, 0.045], [0.424, 11.694, -0.063], [0.045, -0.063, 11.314]], "sites_fractional": [["O", 0.174, 0.3862, 0.0849], ["Ti", 0.6078, 0.524, 0.422], ["O", 0.5698, 0.0479, 0.9139], ["O", 0.5972, 0.7348, 0.9768], ["Ti", 0.5215, 0.1461, 0.8019], ["Ti", 0.2669, 0.7318, 0.7478], ["Ti", 0.6475, 0.7937, 0.1148], ["Ti", 0.7185, 0.0319, 0.9729], ["Ti", 0.0204, 0.86, 0.4112], ["Ti", 0.6431, 0.7781, 0.5734], ["O", 0.1862, 0.8378, 0.1343], ["O", 0.3626, 0.3459, 0.6785], ["O", 0.7261, 0.4195, 0.0994], ["O", 0.5073, 0.2802, 0.2027], ["O", 0.355, 0.9397, 0.4707], ["O", 0.5439, 0.8385, 0.2236], ["O", 0.1274, 0.0125, 0.9034], ["Ti", 0.0606, 0.0429, 0.5905], ["O", 0.8419, 0.1375, 0.2646], ["O", 0.0741, 0.975, 0.2979], ["O", 0.3257, 0.6321, 0.1054], ["O", 0.3574, 0.7843, 0.3239], ["O", 0.8344, 0.9896, 0.8711], ["Ti", 0.0274, 0.7098, 0.9101], ["O", 0.6662, 0.1348, 0.7198], ["O", 0.914, 0.7336, 0.799], ["O", 0.565, 0.7675, 0.7092], ["O", 0.3925, 0.2826, 0.4338], ["O", 0.5876, 0.9104, 0.4779], ["O", 0.0499, 0.1682, 0.2126], ["O", 0.0905, 0.392, 0.3345], ["O", 0.4655, 0.0549, 0.3053], ["Ti", 0.5315, 0.6869, 0.8418], ["Ti", 0.2677, 0.8075, 0.4645], ["Ti", 0.9098, 0.1683, 0.0975], ["O", 0.9533, 0.1908, 0.9238], ["O", 0.7441, 0.9122, 0.6347], ["O", 0.5928, 0.6764, 0.4686], ["O", 0.1421, 0.9104, 0.522], ["Ti", 0.9811, 0.043, 0.8512], ["O", 0.671, 0.3588, 0.3382], ["Ti", 0.8822, 0.6046, 0.4888], ["O", 0.0772, 0.1639, 0.4777], ["O", 0.9868, 0.9391, 0.6995], ["O", 0.9468, 0.8267, 0.2657], ["O", 0.9683, 0.0172, 0.0661], ["O", 0.9434, 0.6166, 0.3344], ["Ti", 0.0396, 0.9016, 0.1511], ["Ga", 0.1952, 0.4857, 0.8181], ["O", 0.7578, 0.7022, 0.191], ["Ti", 0.1304, 0.3027, 0.2014], ["Ti", 0.4807, 0.9108, 0.355], ["Ti", 0.0283, 0.3402, 0.5091], ["O", 0.2227, 0.0927, 0.6482], ["O", 0.9573, 0.7704, 0.5272], ["Ti", 0.2552, 0.7196, 0.2154], ["Ti", 0.2482, 0.255, 0.6974], ["O", 0.95, 0.3235, 0.1153], ["Ti", 0.989, 0.116, 0.3516], ["O", 0.1116, 0.57, 0.9368], ["O", 0.3201, 0.7361, 0.5888], ["Ti", 0.4108, 0.2068, 0.2916], ["Ti", 0.9801, 0.3002, 0.7999], ["O", 0.7194, 0.9198, 0.0801], ["O", 0.2676, 0.2245, 0.2346], ["O", 0.9223, 0.5665, 0.0769], ["Ti", 0.4764, 0.431, 0.9025], ["Ti", 0.3544, 0.4089, 0.5192], ["O", 0.3175, 0.4603, 0.9175], ["O", 0.3213, 0.9052, 0.7465], ["Ga", 0.2268, 0.5255, 0.0574], ["O", 0.7612, 0.1601, 0.0481], ["O", 0.7698, 0.5172, 0.4623], ["Ti", 0.649, 0.0472, 0.5928], ["Ti", 0.8654, 0.4341, 0.0375], ["O", 0.1468, 0.5929, 0.2132], ["Ga", 0.3596, 0.9932, 0.6188], ["Ti", 0.909, 0.6826, 0.1871], ["Ti", 0.1167, 0.5471, 0.3676], ["O", 0.218, 0.5896, 0.7086], ["O", 0.1813, 0.3254, 0.5659], ["O", 0.9015, 0.2725, 0.4251], ["O", 0.5308, 0.287, 0.8629], ["Ti", 0.5896, 0.4107, 0.1818], ["O", 0.4922, 0.4706, 0.5126], ["O", 0.5564, 0.5351, 0.8208], ["Ti", 0.8824, 0.8242, 0.6703], ["O", 0.3764, 0.6989, 0.8541], ["O", 0.0113, 0.143, 0.7218], ["O", 0.6912, 0.1402, 0.475], ["O", 0.0161, 0.5109, 0.5139], ["Ga", 0.2562, 0.0301, 0.8259], ["O", 0.1377, 0.7816, 0.8414], ["O", 0.9449, 0.0038, 0.4741], ["O", 0.139, 0.339, 0.8012], ["O", 0.5534, 0.5377, 0.2736], ["O", 0.1479, 0.7374, 0.3781], ["O", 0.9811, 0.7747, 0.0553], ["O", 0.5058, 0.4564, 0.0512], ["Ti", 0.7608, 0.2347, 0.3751], ["O", 0.8949, 0.4104, 0.877], ["O", 0.344, 0.1542, 0.8196], ["O", 0.2551, 0.5141, 0.4348], ["O", 0.4897, 0.0663, 0.645], ["O", 0.785, 0.6976, 0.6015], ["O", 0.9518, 0.3426, 0.6463]]}, "run_times": ["r²SCAN and HSE06 on the channel's crystal in our DFT code (4 atoms): 11 s on 16 vCPUs (Intel Xeon).", "melt and quench of the insulator on the channel with PET-MAD, 10 runs (289 atoms): 696 to 1,691 s each on 16 vCPUs (AMD EPYC, Intel Xeon).", "r²SCAN relaxation of the stack in our DFT code, 10 runs (379 atoms): 372 to 1,015 s each on 16 vCPUs (AMD EPYC, Intel Xeon).", "melt, quench and vibrations of the glass with PET-MAD, on its energy's gradient, 6 runs (106 atoms): 3,658 to 5,012 s each on 4 vCPUs (AMD EPYC).", "r²SCAN relaxation of the glass in our DFT code, 6 runs (106 atoms): 174 to 737 s each on 16 vCPUs (AMD EPYC, Intel Xeon).", "levels of the glass in our DFT code, once with HSE06 and twice with dielectric-dependent PBE0, 6 runs (106 atoms): 296 to 1,195 s each on 16 vCPUs (AMD EPYC, Intel Xeon)."]}